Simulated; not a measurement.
{"material": "amorphous Al₆₂La₂₆Si₁₂ oxynitride with 17% N", "family": "amorphous high-κ oxides", "design": {"base": "Al", "second": "Si", "second_percent": 12, "third": "La", "third_percent": 26, "fourth": null, "fourth_percent": 0, "nitrogen": 17}, "nominal_atomic_percent": {"Al": 25.43, "La": 10.67, "N": 10.03, "O": 48.95, "Si": 4.92}, "method": "One cell of this glass, which learned potentials quenched from the melt and DFT then relaxed. One cell's values scatter about the glass's. Springs kept the hot anions from pairing. So fast a quench leaves more disorder than a real glass has, and the composition may really crystallise or unmix. VASP then calculated the cells in r²SCAN+rVV10 at one k-point, without spin. A cell counts as relaxed if no force is over 0.15 eV/Å. A learned potential proposes how the ions follow a strain or a field, and directions in which it slides are pinned. That can leave one cell's modulus a fifth too high. The moduli are Voigt's averages, an upper bound. Neighbours are counted within 1.32 times the cation's usual distance to its three nearest anions, and their means are over the cations. The mean bond length averages each kind of bond's median. The formation energy is from the elements' crystals and molecules, whose runs had their own cutoff and k-meshes, with no correction. The electrons' responses are plain r²SCAN's. The spectrum is of independent electrons on a finer mesh, with the empty bands raised by HSE06's shift. Tauc's line is fitted where α is 30,000 to 200,000 per cm, and no gap is given where it ends well below the cells' lowest transitions. The index is at 633 nm, from ε∞ in a finite field, with that spectrum's dispersion.", "check_against_measurements": {"summary": "Against measurements on dense films and bulk glasses of oxides and oxynitrides, this method's mean error, and its root-mean-square error in a change, were: density 1% low and 5% (45 cases); Young's modulus 18% low and 21% (29 cases); index 1% high and 3% (34 cases); dielectric constant κ 3% low and 37% (76 cases); Tauc gap 13% low and 23% (31 cases, and 1 with no value). Over amorphous materials of all sorts, they were 1% high and 2% for 50 bond lengths, and 1% high and 13% for 53 coordination numbers. No formation energy or thermal conductivity was compared.", "properties": {"density": {"bar": "met", "least_change_taken_as_resolved": "12%"}, "Young's modulus": {"bar": "missed, with an error in a change of 21% (23% among films), against a bar of 11% and 64% for predicting no change", "least_change_taken_as_resolved": "26%"}, "refractive index": {"bar": "missed, with an error in a change of 4.1% among films, against a bar of 3.5% and 19% for predicting no change", "least_change_taken_as_resolved": "7%"}, "dielectric constant κ": {"bar": "missed, with an error in a change of 37% (45% among films), against a bar of 15% and 90% for predicting no change", "least_change_taken_as_resolved": "57%"}, "Tauc gap": {"bar": "missed, with an error in a change of 23%, against a bar of 9% and 39% for predicting no change", "least_change_taken_as_resolved": "26%"}, "mean bond length": {"bar": "missed, with an error in a change of 2.7% among films, against a bar of 2% and 22% for predicting no change", "least_change_taken_as_resolved": "4%"}, "mean coordination number": {"bar": "missed, with an error in a change of 13% (15% among films), against a bar of 10% and 69% for predicting no change", "least_change_taken_as_resolved": "17%"}}}, "atoms_in_the_cell": {"Al": 26, "La": 10, "N": 10, "O": 49, "Si": 5}, "density_g_per_cm3": 4.009, "youngs_modulus_gpa": 106.092, "mean_coordination": 5.024, "mean_bond_length_angstrom": 2.064, "formation_energy_ev_per_atom": -2.982, "static_dielectric_constant": 13.789, "refractive_index": 1.827, "tauc_gap_ev": 5.395, "bulk_modulus_gpa": 92.294, "shear_modulus_gpa": 40.542, "electronic_dielectric_constant": 3.264, "hse06_gap_between_levels_at_gamma_ev": 4.877, "failures": [], "structure_from_the_learned_potential": {"cubic_cell_side_angstrom": 10.947, "positions_angstrom": {"Al": [[0.386, 10.003, 7.32], [0.484, 6.276, 2.98], [5.676, 7.875, 7.546], [7.208, 5.128, 8.822], [3.148, 9.186, 9.333], [4.702, 0.79, 5.293], [4.931, 2.768, 7.809], [8.218, 3.609, 0.518], [1.24, 7.303, 10.885], [10.467, 8.354, 4.345], [4.233, 5.906, 6.479], [3.261, 9.922, 6.969], [10.441, 2.511, 10.354], [9.716, 0.376, 4.827], [6.822, 9.842, 2.703], [3.981, 6.336, 9.89], [8.562, 0.638, 9.621], [8.064, 7.236, 3.291], [9.523, 5.646, 10.13], [5.583, 0.197, 8.241], [7.882, 1.981, 3.153], [5.241, 7.411, 1.813], [4.624, 8.434, 4.645], [1.493, 7.313, 5.741], [7.387, 1.637, 5.969], [3.905, 10.189, 1.351]], "La": [[9.945, 10.936, 1.606], [2.494, 3.463, 5.274], [9.634, 4.386, 5.033], [7.137, 8.544, 10.531], [1.49, 4.878, 8.279], [2.399, 1.247, 9.56], [1.704, 4.182, 0.969], [9.13, 7.312, 7.38], [5.972, 4.617, 3.619], [1.907, 10.488, 4.281]], "N": [[10.845, 0.526, 6.292], [9.115, 7.464, 10.06], [7.982, 0.013, 5.278], [5.744, 1.342, 6.709], [9.037, 10.153, 10.6], [4.066, 7.347, 3.2], [1.962, 10.105, 8.244], [4.678, 9.43, 8.128], [1.686, 6.643, 1.578], [1.293, 7.662, 3.934]], "O": [[2.667, 7.59, 9.859], [1.01, 3.171, 9.685], [3.082, 4.898, 10.224], [0.426, 8.854, 10.908], [5.065, 7.056, 0.107], [7.378, 0.499, 2.398], [8.793, 8.326, 5.005], [10.872, 6.212, 6.106], [4.518, 10.249, 4.337], [6.871, 6.884, 8.482], [2.583, 9.322, 2.191], [7.908, 5.769, 4.472], [3.438, 10.25, 10.649], [0.589, 4.615, 3.48], [9.591, 1.674, 3.598], [0.346, 8.737, 6.045], [2.985, 8.658, 5.748], [7.098, 0.007, 9.012], [8.127, 8.789, 2.196], [0.345, 3.189, 6.798], [3.133, 0.536, 6.11], [2.123, 1.746, 3.469], [7.26, 2.767, 4.6], [8.851, 2.402, 6.626], [5.198, 7.281, 5.912], [10.217, 9.215, 8.415], [4.586, 4.548, 5.454], [2.487, 5.933, 6.239], [6.685, 6.596, 2.325], [7.643, 4.974, 10.543], [4.566, 2.091, 4.113], [6.105, 3.985, 8.187], [9.01, 5.161, 8.411], [6.498, 8.852, 4.233], [3.946, 0.929, 1.728], [7.602, 3.366, 2.097], [3.621, 3.588, 2.271], [4.384, 6.468, 8.165], [4.602, 1.473, 9.042], [9.863, 7.017, 3.15], [5.469, 9.296, 1.619], [0.407, 1.452, 0.494], [10.522, 10.059, 3.791], [0.39, 5.99, 10.068], [9.939, 4.121, 0.238], [3.24, 3.288, 7.506], [8.633, 2.029, 10.732], [10.051, 1.491, 8.757], [7.111, 8.848, 6.875]], "Si": [[2.495, 7.716, 2.688], [10.005, 8.904, 10.03], [3.591, 2.06, 2.792], [7.567, 9.364, 5.425], [10.324, 1.906, 7.143]]}}, "structure_relaxed_by_dft": {"cubic_cell_side_angstrom": 10.933, "positions_angstrom": {"Al": [[0.391, 10.005, 7.323], [0.479, 6.267, 2.982], [5.665, 7.855, 7.536], [7.2, 5.115, 8.789], [3.151, 9.155, 9.3], [4.704, 0.793, 5.259], [4.913, 2.761, 7.79], [8.204, 3.606, 0.516], [1.239, 7.291, 10.862], [10.457, 8.325, 4.361], [4.22, 5.883, 6.48], [3.263, 9.94, 6.956], [10.43, 2.496, 10.352], [9.706, 0.381, 4.822], [6.811, 9.839, 2.715], [3.98, 6.318, 9.882], [8.543, 0.643, 9.612], [8.05, 7.241, 3.309], [9.504, 5.637, 10.106], [5.568, 0.192, 8.236], [7.868, 1.988, 3.147], [5.238, 7.401, 1.82], [4.619, 8.416, 4.64], [1.496, 7.317, 5.736], [7.371, 1.644, 5.97], [3.914, 10.164, 1.359]], "La": [[9.925, 10.902, 1.612], [2.464, 3.444, 5.245], [9.597, 4.38, 5.002], [7.126, 8.533, 10.531], [1.513, 4.861, 8.284], [2.398, 1.21, 9.659], [1.685, 4.176, 0.979], [9.104, 7.31, 7.364], [5.958, 4.613, 3.629], [1.898, 10.453, 4.277]], "N": [[10.831, 0.537, 6.29], [9.102, 7.454, 10.065], [7.97, 0.021, 5.273], [5.725, 1.333, 6.698], [9.033, 10.142, 10.581], [4.058, 7.318, 3.2], [1.971, 10.116, 8.239], [4.672, 9.411, 8.108], [1.683, 6.629, 1.574], [1.293, 7.658, 3.928]], "O": [[2.649, 7.553, 9.808], [1.011, 3.147, 9.682], [3.087, 4.88, 10.234], [0.436, 8.848, 10.901], [5.044, 7.069, 0.11], [7.349, 0.513, 2.39], [8.786, 8.319, 5.007], [10.826, 6.256, 6.037], [4.538, 10.232, 4.316], [6.866, 6.872, 8.472], [2.584, 9.308, 2.192], [7.879, 5.78, 4.504], [3.47, 10.176, 10.64], [0.598, 4.606, 3.492], [9.575, 1.683, 3.598], [0.382, 8.76, 6.036], [2.993, 8.668, 5.731], [7.081, 0.006, 9.011], [8.124, 8.794, 2.21], [0.341, 3.21, 6.776], [3.13, 0.55, 6.064], [2.128, 1.733, 3.462], [7.252, 2.774, 4.6], [8.838, 2.411, 6.614], [5.184, 7.257, 5.905], [10.22, 9.184, 8.405], [4.541, 4.543, 5.421], [2.473, 5.948, 6.258], [6.686, 6.592, 2.324], [7.63, 4.954, 10.506], [4.588, 2.086, 4.07], [6.112, 3.972, 8.121], [9.001, 5.163, 8.379], [6.501, 8.82, 4.231], [3.918, 0.936, 1.671], [7.604, 3.382, 2.105], [3.605, 3.585, 2.251], [4.397, 6.44, 8.162], [4.583, 1.469, 9.026], [9.842, 6.995, 3.153], [5.466, 9.279, 1.634], [0.422, 1.439, 0.514], [10.497, 10.036, 3.798], [0.38, 5.983, 10.048], [9.927, 4.115, 0.235], [3.241, 3.317, 7.481], [8.632, 2.018, 10.74], [10.031, 1.505, 8.749], [7.096, 8.83, 6.871]], "Si": [[2.492, 7.698, 2.685], [9.995, 8.889, 10.022], [3.591, 2.053, 2.769], [7.557, 9.356, 5.424], [10.312, 1.919, 7.131]]}}, "run_times": ["melt and quench on the learned potential PET-MAD-S 1.6 (with VASP's single points, to correct its pressure), 6 runs (100 atoms): 5,595 to 5,820 s each on 4 vCPUs (AMD EPYC).", "r²SCAN+rVV10 relaxation in VASP, 6 runs (100 atoms): 331 to 1,004 s each on 16 vCPUs (AMD EPYC).", "r²SCAN response to a field in VASP, 4 runs (100 atoms): 2,349 to 2,676 s each on 16 vCPUs (AMD EPYC).", "r²SCAN+rVV10 force constants in VASP, 4 runs (100 atoms): 669 to 1,006 s each on 16 vCPUs (AMD EPYC, Intel Xeon).", "r²SCAN+rVV10 elastic constants in VASP, 6 runs (100 atoms): 816 to 1,678 s each on 16 vCPUs (AMD EPYC, Intel Xeon).", "HSE06 levels in VASP, 4 runs (100 atoms): 192 to 321 s each on 16 vCPUs (AMD EPYC).", "r²SCAN optical spectrum in VASP, 4 runs (100 atoms): 692 to 1,147 s each on 16 vCPUs (AMD EPYC)."]}